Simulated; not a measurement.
{"what": "One Ar atom of 75 eV hits bare Cu(111), along the normal, as an ion from a plasma would", "aimed_at": "a point 0.1 Å from the highest Cu atom", "series": "Other records change one of the energy, the projectile, the angle, the aim and the surface.", "method": "Born–Oppenheimer dynamics on r²SCAN forces from plane-wave PAW DFT in VASP, at a cutoff of 400 eV, with the PAW files Cu and Ar_GW, the Γ point, Gaussian smearing of 0.2 eV and no dipole correction. Our script moved the atoms by velocity Verlet, with a varying time step. The slab was relaxed in r²SCAN, to forces of 0.03 eV/Å, and starts at rest, with no thermal or zero-point motion. The Ar arrives as a neutral atom with 75 eV far from the surface, and stands for an ion that has been neutralised on its way in. The atoms at the slab's back are on weak springs, with friction and a mass of at least 16 daltons, so that they take up the shock as a deep solid would. Atoms over 5.2 Å to the side of the first contact have a weaker friction, which takes up what would have spread sideways, unless the projectile has touched them or they're off their sites. Spin-polarised states are tried as atoms come loose, but only for H and for those with two or more unpaired electrons when free, and not always for fast ones, which can be taken out from 1 Å beyond a bond's length. If a trial's state is lower, and the atom or group that gains the moment is loose, that gets the difference back as motion, having been pulled back by too high a state. Otherwise the difference is lost. Whatever comes clear of the slab is taken out of the cell, and its energy is corrected for the rest of its way by calculating it and the slab apart. The run ends 60 fs after the last atom had 1 eV or was on its way out, or at a limit of time or steps. It goes on for up to 510 fs after the hardest collision while a halogen, or a projectile heavier than He, is driven in and most of the energy is potential, since it may then rebound. This one first stopped at 190 fs, and was continued in case a displaced atom had been slow only at its turning point. If a bond has changed, an atom other than H is over 2 Å from its place, or the slab has gained or lost an atom, it's then relaxed with its back held, which is a sudden quench.", "surface": "The slab was cut from the bulk crystal, with 5 atomic layers. The lowest 2 are held at the bulk's places. For this impact it was repeated sideways, to 2.58 times the area. The cell is Cu₁₅₅, over 170 Å², and 8.2 Å thick. Here only 31 atoms count as its back, and the rest are free.", "known_errors": "This is one trajectory, and no yield or mean. The first collision changes smoothly with the aim and the energy, but what leaves and what damage stays can change wholly with a shift of a few tenths of an Å, as a real surface's vibrations would bring. The surface is undamaged, where one under a plasma is soon disordered. The electrons stay in their ground state, so an ion's neutralisation energy and any heating of the electrons are left out. The usual cells' sizes and frictions were tested with the learned potential NEP89 and a ZBL repulsion, on 780 impacts of Ar at 25 to 75 eV on 13 surfaces, against cells of about 800 to 1,500 atoms, which for the amorphous ones were wider but no deeper. The projectile's fate was the same in 97%, and the energy that it kept differed by a mean 0.4% of the impact's. Where either cell lost an atom off its top, both lost as many in about 70%. The counts of broken bonds differed by 28% of their mean. In r²SCAN this method passed our check against measured scattering and trapping of noble gases on Pt and W, which doesn't test damage or sputtering. For Xe of 4 to 14 eV on Pt(111), the 89 of 96 trajectories that left at the measured angles lost a mean 47% of their energy, against 53% measured at 800 K (Rettner, Barker and Bethune, Phys. Rev. Lett. 67, 2183 (1991), read off a later replot). Their mean error was 11% of the loss, and 34% of its larger changes, of which 94% had the right sign. That met the mark that we had set beforehand. Of He atoms of 8, 15 and 25 eV on W(100), in a narrower cell of 64 atoms with the c(2×2) reconstruction, 0 of 32, 4 of 32, 9 of 32 weren't reflected, which a thin slab and a short run overstate, against 1%, 6%, 20% measured (van Gorkum and Kornelsen, Radiat. Eff. 52, 25 (1980)). That met the mark that we had set beforehand.", "depths": "Depths count down from the host's top, which is the highest atom of its own elements in the slab at rest, outside any loose molecule, and are negative above that. Bonds are judged by distance.", "first_atoms_near_the_line_of_flight_in_r²SCAN": [{"atom": "Cu", "depth_Å": 0.0, "off_the_line_by_Å": 0.1, "bonded_to": "9 Cu", "its_shortest_bond_Å": 2.51, "Bader_charge_e": -0.03}, {"atom": "Cu", "depth_Å": 2.08, "off_the_line_by_Å": 1.36, "bonded_to": "12 Cu", "its_shortest_bond_Å": 2.52, "Bader_charge_e": 0.03}, {"atom": "Cu", "depth_Å": 2.08, "off_the_line_by_Å": 1.47, "bonded_to": "12 Cu", "its_shortest_bond_Å": 2.52, "Bader_charge_e": 0.03}, {"atom": "Cu", "depth_Å": 2.08, "off_the_line_by_Å": 1.53, "bonded_to": "12 Cu", "its_shortest_bond_Å": 2.51, "Bader_charge_e": 0.03}], "outcome_in_r²SCAN": "The Ar is reflected, and keeps 7.16 eV (9.5% of its energy). Nothing else leaves within 531 fs. Once relaxed, atoms of the slab that have moved by over 1 Å: 5 Cu (the deepest began 4.2 Å beneath the host's top), of which 4 took a like atom's place. The furthest move is 4.37 Å. Bonds between its remaining atoms that are broken: 31 Cu–Cu. New ones: 26 Cu–Cu (2.49 to 2.62 Å).", "the_trajectory_in_r²SCAN": {"fs": 531, "steps": 148, "the_projectile's_greatest_depth_Å": -0.95, "its_closest_approaches_Å": {"Cu": 1.14}, "what_came_clear": [{"what": "Ar", "through": "the top", "clear_after_fs": 82, "kinetic_energy_far_away_eV": 7.16, "degrees_from_the_normal": 23, "turned_by_degrees": 157, "cost_of_the_rest_of_its_way_when_taken_out_eV": 0.02}], "greatest_kinetic_energy_of_one_of_the_slab's_atoms_eV": {"Cu": {"in_the_trajectory": 62.51, "from_a_head-on_collision_of_two_free_atoms": 71.1}}, "where_the_energy_is_at_the_end_eV": {"the_motion_of_all_that_left": 7.16, "the_motion_of_all_that_stayed": 7.92, "potential_energy": 11.56, "taken_up_by_friction": 48.42, "lost_by_the_total's_error": -0.06}, "some_steps": {"columns": ["fs", "the projectile's depth, Å", "its kinetic energy, eV", "its nearest atom, Å", "the slab's kinetic energy, eV", "the potential energy, eV"], "rows": [[0.7, -3.97, 75.02, "Cu 3.97", 0.0, -0.03], [4.1, -3.32, 74.96, "Cu 3.32", 0.0, -0.02], [7.5, -2.67, 74.77, "Cu 2.67", 0.0, 0.15], [10.9, -2.02, 73.53, "Cu 2.03", 0.0, 1.36], [14.5, -1.38, 58.71, "Cu 1.40", 0.49, 15.38], [17.0, -1.03, 16.12, "Cu 1.14", 12.53, 46.75], [24.4, -1.13, 5.56, "Cu 2.16", 60.25, 9.21], [35.3, -1.68, 6.69, "Cu 2.67", 51.64, 16.74], [46.5, -2.27, 7.02, "Cu 2.96", 46.27, 21.78], [58.3, -2.9, 7.14, "Cu 3.38", 43.89, 23.92], [69.0, -3.48, 7.16, "Cu 3.84", 39.21, 28.69], [80.0, -4.09, 7.17, "Cu 4.35", 35.9, 31.67], [124.7, null, null, null, 16.08, 34.76], [500.9, null, null, null, 7.78, 12.54]]}}, "the_hardest_collision": {"about": "The step with the greatest force on the projectile, before anything had left. Its potential energy counts from the slab at rest and the projectile far away, and is a single point in each method on r²SCAN's structures. ", "fs": 17.0, "depth_Å": -1.03, "nearest_atom": "Cu", "distance_Å": 1.14, "r²SCAN_force_eV_per_Å": 192.1, "the_projectile's_kinetic_energy_eV": 16.12, "potential_energy_eV": {"r²SCAN": 46.75, "r²SCAN+rVV10": 46.54, "PBEsol": 45.75, "RPBE": 47.78}, "the_methods'_spread": "2.03 eV, which is 3% of the impact's energy"}, "afterwards": {"about": "The slab was relaxed in r²SCAN to forces of 0.07 eV/Å, which can leave a few tenths of an eV of strain. The lasting energy is that of this slab, and of each atom or group that was taken out, relaxed and at rest, over the untouched slab's and the free projectile's. The other methods' are single points on r²SCAN's structures. One k-point couples the damage to its periodic images, so each method's value includes +0.20 eV, by which a shifted 2×2 mesh changes r²SCAN's on the same structures.", "lasting_energy_eV (negative is downhill)": {"r²SCAN": 1.84, "r²SCAN+rVV10": 1.93, "PBEsol": 1.96, "RPBE": 1.35}, "methods_on_its_sign": "they agree", "starting_places_with_no_like_atom_within_1_Å": "1 Cu", "the_furthest_moves_of_over_1_Å": ["Cu from -0.09 -0.03 0.00 to -1.53 -0.03 -4.13", "Cu from -3.73 -1.29 -4.16 to -2.98 -2.55 -2.06", "Cu from -1.54 -0.03 -4.16 to -3.72 -1.29 -4.15", "Cu from -3.00 -2.55 -2.08 to -4.38 -2.55 -0.03", "Cu from -4.45 -2.55 0.00 to -5.70 -2.83 1.86"]}, "starting_structure": {"about": "36 atoms at and beneath the first contact, relaxed in r²SCAN. All places are in Cartesian Å, with x and y from the aim, and z from the host's top. The line of flight crosses x = y = 0 at z = 0.00.", "cell": [[13.081, 5.035, 0.0], [-10.901, 8.811, 0.0], [0.0, 0.0, 22.2]], "atoms": ["Cu -0.09 -0.03 0.00", "Cu 2.09 1.22 0.00", "Cu 2.09 -1.29 0.00", "Cu -0.09 2.49 0.00", "Cu -0.09 -2.56 0.00", "Cu -2.28 1.22 0.00", "Cu -2.27 -1.29 0.00", "Cu 4.27 -0.04 0.00", "Cu 2.09 3.74 0.00", "Cu 2.09 -3.81 0.00", "Cu -2.27 3.74 0.00", "Cu -2.28 -3.81 0.00", "Cu -4.45 -0.04 0.00", "Cu 4.27 2.48 0.00", "Cu 4.28 -2.56 0.00", "Cu -0.09 5.00 0.00", "Cu -0.09 -5.07 0.00", "Cu -4.45 2.49 0.00", "Cu 1.36 -0.03 -2.08", "Cu -0.82 1.22 -2.08", "Cu -0.82 -1.29 -2.08", "Cu 1.36 2.49 -2.08", "Cu 1.37 -2.55 -2.08", "Cu -3.00 -0.03 -2.08", "Cu 3.55 1.23 -2.08", "Cu 3.54 -1.29 -2.08", "Cu -0.82 3.75 -2.08", "Cu -0.81 -3.81 -2.08", "Cu -3.00 2.49 -2.08", "Cu -3.00 -2.55 -2.08", "Cu 0.64 1.23 -4.15", "Cu 0.64 -1.29 -4.16", "Cu -1.54 -0.03 -4.16", "Cu 2.82 -0.04 -4.15", "Cu -1.55 2.49 -4.16", "Cu -1.55 -2.55 -4.15"]}, "run_times": ["r²SCAN relaxation in VASP (155 atoms): 2,697 s on 32 vCPUs (Intel Xeon).", "single points of a free atom or molecule in VASP, in several spin states (r²SCAN) (1 atoms): 32 s on 16 vCPUs (AMD EPYC).", "a leg of a r²SCAN trajectory in VASP, 4 runs (156 atoms): 1,331 to 12,304 s each on 32 vCPUs (AMD EPYC, Intel Xeon).", "r²SCAN relaxation in VASP, after an impact, 2 runs (155 atoms): 4,495 to 11,265 s each on 32 vCPUs (Intel Xeon).", "single points in VASP (r²SCAN, r²SCAN+rVV10, PBEsol, RPBE), 3 runs (155 to 156 atoms): 1,314 to 1,796 s each on 32 vCPUs (AMD EPYC, Intel Xeon).", "single points of a free atom or molecule in VASP, in several spin states (r²SCAN, r²SCAN+rVV10, PBEsol, RPBE) (1 atoms): 54 s on 16 vCPUs (AMD EPYC).", "single point in VASP (r²SCAN), 2 runs (155 atoms): 2,124 to 2,319 s each on 32 vCPUs (AMD EPYC, Intel Xeon).", "r²SCAN single point in VASP, with Bader's charges by critic2 (155 atoms): 992 s on 32 vCPUs (Intel Xeon)."]}